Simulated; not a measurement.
{"material": "amorphous Er₂Zr₂O₇ on GaN", "family": "amorphous insulators on GaN and silicon carbide", "design": {"channel": "GaN", "host": "Er", "guest": "Zr", "share": 0.5, "nitrogen": 0}, "what": "one periodic stack of partly crystallised Er₂Zr₂O₇ and GaN(0001), with two interfaces", "formula": "Er18Ga120Zr18H18N120O72", "method": "Quenched from the melt with the learned potential PET-MAD, and partly relaxed in r²SCAN (our DFT code) with the channel's inner planes held. The barriers use this stack's line-up, HSE06 edges for the channel, and dielectric-dependent PBE0 edges for the vibrating glass. The channel is two mirrored halves, whose backs are capped with hydrogen and face each other across a gap.", "check_against_measurements": {"summary": "Barriers for holes were compared with 18 photoemission values from three groups, mostly of simple oxides on GaN. A change of insulator within one group's values was 0.63 eV off, against 1.03 eV for predicting no change, but among the metal oxides alone it was hardly better than predicting no change. Barriers for electrons failed the same check (1.6 eV off, no better than no change), and oxynitrides, the interface's own dipole and the other properties are unchecked.", "properties": {"barrier for holes": {"bar": "missed, with an error in a change of 0.63 eV, where 0.5 was allowed and predicting no change gives 1.03", "least_change_taken_as_resolved": "0.65 eV"}}, "failed": {"barrier for electrons": "an error in a change of 1.63 eV, against a bar of 0.50 and 1.60 for predicting no change"}}, "known_limit": "Against 12 measured cases on GaN and SiC, ten of this method's conduction edges were within about 0.8 eV, as often high as low. MgO's was about 3 eV too low, and that of an oxide of Al and Ti 1.5 eV too high. So a change in the barrier for electrons between insulators was no better than predicting none. Where our DFT code holds a lanthanide's 4f shell in the core, it uses pslibrary's PAW files with an added f projector. That projector was set by agreement with VASP, so a repeat in VASP isn't wholly independent.", "caveats": ["The learned potential treated Er as Y. DFT has Er with its 4f shell in the core, so the edges leave out any 4f levels.", "By our own rule, a cell is partly crystallised if its cations' strongest Bragg peak is over half a perfect crystal's. Glassy ones have 0.15 to 0.4 of it, and some lie between.", "The hybrid's gaps of these glasses can miss those of real films by about 2 eV either way. Silica's is 9.9 eV against a measured 8.9 (Afanas'ev and Stesmans, 2000), and MgO's barriers on GaN are 2.3 eV for holes and 0.1 for electrons, against a measured 1.2 and 2.8 (Supardan and colleagues, 2019)."], "caution": "Some of these results are doubtful; see the notes after them.", "against_photoemission": "This very pair wasn't compared. In the check's ZrO₂ on GaN, the insulator's conduction edge over the channel's valence edge is 0.32 eV below one group's measured value, and the barrier for holes is 0.75 eV above one group's measured value. This design may miss by another amount.", "quench_ps": 13.8, "partly_crystallised": true, "strongest_bragg_peak_of_the_cations": 0.683, "barriers_ev": {"electrons": 1.265, "holes": 1.421}, "r2scan_gap_at_one_k_point_ev": 2.369, "largest_force_left_ev_angstrom": 0.028, "structure_from_learned_potential": {"lattice_angstrom": [[9.567, 5.524, 0.0], [-9.567, 5.524, 0.0], [0.0, 0.0, 44.98]], "sites_fractional": [["Ga", 0.9989, 0.4991, 0.6256], ["Ga", 0.1632, 0.8293, 0.6241], ["Ga", 0.0039, 0.0035, 0.6246], ["Ga", 0.1713, 0.337, 0.6277], ["Ga", 0.335, 0.6762, 0.6246], ["Ga", 0.3386, 0.1602, 0.622], ["Ga", 0.4977, 0.4998, 0.6239], ["Ga", 0.6693, 0.8343, 0.6238], ["Ga", 0.5043, 0.0012, 0.6137], ["Ga", 0.6665, 0.3364, 0.6243], ["Ga", 0.8332, 0.6678, 0.6243], ["Ga", 0.8335, 0.1624, 0.6249], ["N", 0.1644, 0.6646, 0.6099], ["N", 0.3309, 0.9904, 0.6075], ["N", 0.1722, 0.1686, 0.6105], ["N", 0.3342, 0.5067, 0.6106], ["N", 0.5057, 0.8348, 0.6078], ["N", 0.4999, 0.334, 0.6092], ["N", 0.6665, 0.6655, 0.6097], ["N", 0.8354, 0.999, 0.6092], ["N", 0.669, 0.1717, 0.6087], ["N", 0.8342, 0.5019, 0.6098], ["N", 0.0004, 0.8341, 0.61], ["N", 0.0017, 0.3327, 0.6115], ["Ga", 0.1661, 0.6659, 0.5666], ["Ga", 0.3307, 0.9985, 0.5643], ["Ga", 0.1667, 0.1675, 0.5669], ["Ga", 0.3328, 0.5002, 0.567], ["Ga", 0.5006, 0.8308, 0.5646], ["Ga", 0.5005, 0.3341, 0.566], ["Ga", 0.6668, 0.6661, 0.5663], ["Ga", 0.8337, 0.9999, 0.5663], ["Ga", 0.6699, 0.1701, 0.565], ["Ga", 0.8342, 0.5009, 0.5666], ["Ga", 0.9996, 0.8335, 0.5665], ["Ga", 0.0013, 0.3338, 0.5675], ["N", 0.0, 0.5, 0.5518], ["N", 0.1667, 0.8333, 0.5518], ["N", 0.0, 0.0, 0.5518], ["N", 0.1667, 0.3333, 0.5518], ["N", 0.3333, 0.6667, 0.5518], ["N", 0.3333, 0.1667, 0.5518], ["N", 0.5, 0.5, 0.5518], ["N", 0.6667, 0.8333, 0.5518], ["N", 0.5, 0.0, 0.5518], ["N", 0.6667, 0.3333, 0.5518], ["N", 0.8333, 0.6667, 0.5518], ["N", 0.8333, 0.1667, 0.5518], ["Ga", 0.0, 0.5, 0.5083], ["Ga", 0.1667, 0.8333, 0.5083], ["Ga", 0.0, 0.0, 0.5083], ["Ga", 0.1667, 0.3333, 0.5083], ["Ga", 0.3333, 0.6667, 0.5083], ["Ga", 0.3333, 0.1667, 0.5083], ["Ga", 0.5, 0.5, 0.5083], ["Ga", 0.6667, 0.8333, 0.5083], ["Ga", 0.5, 0.0, 0.5083], ["Ga", 0.6667, 0.3333, 0.5083], ["Ga", 0.8333, 0.6667, 0.5083], ["Ga", 0.8333, 0.1667, 0.5083], ["N", 0.1667, 0.6667, 0.4941], ["N", 0.3333, 1.0, 0.4941], ["N", 0.1667, 0.1667, 0.4941], ["N", 0.3333, 0.5, 0.4941], ["N", 0.5, 0.8333, 0.4941], ["N", 0.5, 0.3333, 0.4941], ["N", 0.6667, 0.6667, 0.4941], ["N", 0.8333, 1.0, 0.4941], ["N", 0.6667, 0.1667, 0.4941], ["N", 0.8333, 0.5, 0.4941], ["N", 0.0, 0.8333, 0.4941], ["N", 1.0, 0.3333, 0.4941], ["Ga", 0.1667, 0.6667, 0.4506], ["Ga", 0.3333, 1.0, 0.4506], ["Ga", 0.1667, 0.1667, 0.4506], ["Ga", 0.3333, 0.5, 0.4506], ["Ga", 0.5, 0.8333, 0.4506], ["Ga", 0.5, 0.3333, 0.4506], ["Ga", 0.6667, 0.6667, 0.4506], ["Ga", 0.8333, 1.0, 0.4506], ["Ga", 0.6667, 0.1667, 0.4506], ["Ga", 0.8333, 0.5, 0.4506], ["Ga", 0.0, 0.8333, 0.4506], ["Ga", 1.0, 0.3333, 0.4506], ["N", 0.0, 0.5, 0.4363], ["N", 0.1667, 0.8333, 0.4363], ["N", 0.0, 0.0, 0.4363], ["N", 0.1667, 0.3333, 0.4363], ["N", 0.3333, 0.6667, 0.4363], ["N", 0.3333, 0.1667, 0.4363], ["N", 0.5, 0.5, 0.4363], ["N", 0.6667, 0.8333, 0.4363], ["N", 0.5, 0.0, 0.4363], ["N", 0.6667, 0.3333, 0.4363], ["N", 0.8333, 0.6667, 0.4363], ["N", 0.8333, 0.1667, 0.4363], ["Ga", 0.0, 0.5, 0.3928], ["Ga", 0.1667, 0.8333, 0.3928], ["Ga", 0.0, 0.0, 0.3928], ["Ga", 0.1667, 0.3333, 0.3928], ["Ga", 0.3333, 0.6667, 0.3928], ["Ga", 0.3333, 0.1667, 0.3928], ["Ga", 0.5, 0.5, 0.3928], ["Ga", 0.6667, 0.8333, 0.3928], ["Ga", 0.5, 0.0, 0.3928], ["Ga", 0.6667, 0.3333, 0.3928], ["Ga", 0.8333, 0.6667, 0.3928], ["Ga", 0.8333, 0.1667, 0.3928], ["N", 0.1667, 0.6667, 0.3786], ["N", 0.3333, 1.0, 0.3786], ["N", 0.1667, 0.1667, 0.3786], ["N", 0.3333, 0.5, 0.3786], ["N", 0.5, 0.8333, 0.3786], ["N", 0.5, 0.3333, 0.3786], ["N", 0.6667, 0.6667, 0.3786], ["N", 0.8333, 1.0, 0.3786], ["N", 0.6667, 0.1667, 0.3786], ["N", 0.8333, 0.5, 0.3786], ["N", 0.0, 0.8333, 0.3786], ["N", 1.0, 0.3333, 0.3786], ["H", 0.3333, 1.0, 0.3559], ["H", 0.1667, 0.1667, 0.3559], ["H", 0.3333, 0.5, 0.3559], ["H", 0.5, 0.8333, 0.3559], ["H", 0.6667, 0.6667, 0.3559], ["H", 0.6667, 0.1667, 0.3559], ["H", 0.8333, 0.5, 0.3559], ["H", 0.0, 0.8333, 0.3559], ["H", 1.0, 0.3333, 0.3559], ["Ga", 0.9998, 0.5048, 0.0009], ["Ga", 0.1708, 0.8385, 0.0008], ["Ga", 0.9957, 0.9978, 0.9998], ["Ga", 0.1624, 0.3314, 0.0002], ["Ga", 0.3278, 0.6655, 0.9995], ["Ga", 0.3327, 0.1688, 0.002], ["Ga", 0.4963, 0.4996, 0.9998], ["Ga", 0.6605, 0.8311, 0.0003], ["Ga", 0.505, 0.0051, 0.9987], ["Ga", 0.6688, 0.3323, 0.9985], ["Ga", 0.8326, 0.6691, 0.9995], ["Ga", 0.8352, 0.1666, 0.0031], ["N", 0.1664, 0.6699, 0.0149], ["N", 0.3381, 0.004, 0.0145], ["N", 0.1619, 0.1649, 0.0144], ["N", 0.3306, 0.4989, 0.0141], ["N", 0.4953, 0.8339, 0.0135], ["N", 0.5033, 0.3362, 0.0138], ["N", 0.6643, 0.6654, 0.0139], ["N", 0.8287, 0.9956, 0.0151], ["N", 0.6677, 0.1693, 0.0148], ["N", 0.831, 0.5013, 0.0136], ["N", 0.9998, 0.8329, 0.0141], ["N", 0.0009, 0.3379, 0.0149], ["Ga", 0.167, 0.6672, 0.0579], ["Ga", 0.3345, 0.0003, 0.0577], ["Ga", 0.1656, 0.1662, 0.0578], ["Ga", 0.3332, 0.5, 0.0575], ["Ga", 0.4993, 0.8337, 0.0572], ["Ga", 0.5014, 0.3343, 0.0574], ["Ga", 0.6666, 0.6664, 0.0575], ["Ga", 0.8327, 0.9988, 0.0581], ["Ga", 0.6661, 0.1671, 0.0578], ["Ga", 0.8327, 0.5, 0.0573], ["Ga", 1.0, 0.8331, 0.0575], ["Ga", 0.0007, 0.3345, 0.0581], ["N", 0.0, 0.5, 0.072], ["N", 0.1667, 0.8333, 0.072], ["N", 0.0, 0.0, 0.072], ["N", 0.1667, 0.3333, 0.072], ["N", 0.3333, 0.6667, 0.072], ["N", 0.3333, 0.1667, 0.072], ["N", 0.5, 0.5, 0.072], ["N", 0.6667, 0.8333, 0.072], ["N", 0.5, 0.0, 0.072], ["N", 0.6667, 0.3333, 0.072], ["N", 0.8333, 0.6667, 0.072], ["N", 0.8333, 0.1667, 0.072], ["Ga", 0.0, 0.5, 0.1155], ["Ga", 0.1667, 0.8333, 0.1155], ["Ga", 0.0, 0.0, 0.1155], ["Ga", 0.1667, 0.3333, 0.1155], ["Ga", 0.3333, 0.6667, 0.1155], ["Ga", 0.3333, 0.1667, 0.1155], ["Ga", 0.5, 0.5, 0.1155], ["Ga", 0.6667, 0.8333, 0.1155], ["Ga", 0.5, 0.0, 0.1155], ["Ga", 0.6667, 0.3333, 0.1155], ["Ga", 0.8333, 0.6667, 0.1155], ["Ga", 0.8333, 0.1667, 0.1155], ["N", 0.1667, 0.6667, 0.1297], ["N", 0.3333, 1.0, 0.1297], ["N", 0.1667, 0.1667, 0.1297], ["N", 0.3333, 0.5, 0.1297], ["N", 0.5, 0.8333, 0.1297], ["N", 0.5, 0.3333, 0.1297], ["N", 0.6667, 0.6667, 0.1297], ["N", 0.8333, 1.0, 0.1297], ["N", 0.6667, 0.1667, 0.1297], ["N", 0.8333, 0.5, 0.1297], ["N", 0.0, 0.8333, 0.1297], ["N", 1.0, 0.3333, 0.1297], ["Ga", 0.1667, 0.6667, 0.1732], ["Ga", 0.3333, 1.0, 0.1732], ["Ga", 0.1667, 0.1667, 0.1732], ["Ga", 0.3333, 0.5, 0.1732], ["Ga", 0.5, 0.8333, 0.1732], ["Ga", 0.5, 0.3333, 0.1732], ["Ga", 0.6667, 0.6667, 0.1732], ["Ga", 0.8333, 1.0, 0.1732], ["Ga", 0.6667, 0.1667, 0.1732], ["Ga", 0.8333, 0.5, 0.1732], ["Ga", 0.0, 0.8333, 0.1732], ["Ga", 1.0, 0.3333, 0.1732], ["N", 0.0, 0.5, 0.1875], ["N", 0.1667, 0.8333, 0.1875], ["N", 0.0, 0.0, 0.1875], ["N", 0.1667, 0.3333, 0.1875], ["N", 0.3333, 0.6667, 0.1875], ["N", 0.3333, 0.1667, 0.1875], ["N", 0.5, 0.5, 0.1875], ["N", 0.6667, 0.8333, 0.1875], ["N", 0.5, 0.0, 0.1875], ["N", 0.6667, 0.3333, 0.1875], ["N", 0.8333, 0.6667, 0.1875], ["N", 0.8333, 0.1667, 0.1875], ["Ga", 0.0, 0.5, 0.231], ["Ga", 0.1667, 0.8333, 0.231], ["Ga", 0.0, 0.0, 0.231], ["Ga", 0.1667, 0.3333, 0.231], ["Ga", 0.3333, 0.6667, 0.231], ["Ga", 0.3333, 0.1667, 0.231], ["Ga", 0.5, 0.5, 0.231], ["Ga", 0.6667, 0.8333, 0.231], ["Ga", 0.5, 0.0, 0.231], ["Ga", 0.6667, 0.3333, 0.231], ["Ga", 0.8333, 0.6667, 0.231], ["Ga", 0.8333, 0.1667, 0.231], ["N", 0.1667, 0.6667, 0.2452], ["N", 0.3333, 1.0, 0.2452], ["N", 0.1667, 0.1667, 0.2452], ["N", 0.3333, 0.5, 0.2452], ["N", 0.5, 0.8333, 0.2452], ["N", 0.5, 0.3333, 0.2452], ["N", 0.6667, 0.6667, 0.2452], ["N", 0.8333, 1.0, 0.2452], ["N", 0.6667, 0.1667, 0.2452], ["N", 0.8333, 0.5, 0.2452], ["N", 0.0, 0.8333, 0.2452], ["N", 1.0, 0.3333, 0.2452], ["H", 0.3333, 1.0, 0.2679], ["H", 0.1667, 0.1667, 0.2679], ["H", 0.3333, 0.5, 0.2679], ["H", 0.5, 0.8333, 0.2679], ["H", 0.6667, 0.6667, 0.2679], ["H", 0.6667, 0.1667, 0.2679], ["H", 0.8333, 0.5, 0.2679], ["H", 0.0, 0.8333, 0.2679], ["H", 1.0, 0.3333, 0.2679], ["O", 0.4352, 0.8347, 0.7214], ["Er", 0.7551, 0.6854, 0.8679], ["Er", 0.3488, 0.2961, 0.8121], ["O", 0.5721, 0.1065, 0.8955], ["O", 0.3571, 0.5197, 0.8223], ["O", 0.6608, 0.8145, 0.6647], ["O", 0.2203, 0.8293, 0.7809], ["O", 0.9328, 0.8969, 0.8421], ["Zr", 0.2878, 0.7109, 0.7527], ["Zr", 0.0945, 0.4499, 0.9324], ["O", 0.1831, 0.8612, 0.84], ["O", 0.0141, 0.5315, 0.9599], ["O", 0.4996, 0.4965, 0.6655], ["O", 0.1162, 0.6732, 0.7272], ["Zr", 0.7343, 0.177, 0.8097], ["Zr", 0.6612, 0.4919, 0.9339], ["O", 0.8652, 0.6244, 0.7776], ["Er", 0.6313, 0.9773, 0.7482], ["O", 0.5425, 0.073, 0.787], ["O", 0.1598, 0.8249, 0.666], ["O", 0.4512, 0.896, 0.8408], ["Er", 0.7861, 0.7597, 0.7555], ["O", 0.3065, 0.5489, 0.7289], ["O", 0.3237, 0.0485, 0.7212], ["Er", 0.5075, 0.2131, 0.7509], ["O", 0.2256, 0.1435, 0.9059], ["O", 0.6312, 0.8005, 0.9593], ["O", 0.1397, 0.5269, 0.7764], ["O", 0.6361, 0.1496, 0.7235], ["O", 0.9593, 0.9689, 0.96], ["Er", 0.9358, 0.4896, 0.7551], ["O", 0.4433, 0.7858, 0.8988], ["Zr", 0.6513, 0.4911, 0.6926], ["O", 0.3318, 0.1813, 0.9614], ["O", 0.3686, 0.1363, 0.8423], ["O", 0.5316, 0.0389, 0.9576], ["O", 0.743, 0.9948, 0.9109], ["Er", 0.9131, 0.4559, 0.8699], ["O", 0.7959, 0.1378, 0.6638], ["O", 0.6242, 0.7824, 0.854], ["O", 0.1536, 0.3266, 0.9585], ["O", 0.2105, 0.8802, 0.8993], ["Er", 0.3033, 0.2414, 0.688], ["Er", 0.3516, 0.0288, 0.9329], ["O", 0.3111, 0.643, 0.9587], ["Er", 0.8129, 0.2916, 0.6925], ["O", 0.6763, 0.3537, 0.6649], ["Er", 0.2561, 0.7446, 0.8704], ["Zr", 0.3546, 0.981, 0.8112], ["O", 0.9621, 0.8215, 0.7197], ["O", 0.6704, 0.6721, 0.7993], ["O", 0.7213, 0.3099, 0.8412], ["Zr", 0.1419, 0.4211, 0.8136], ["Zr", 0.7033, 0.4761, 0.8073], ["O", 0.9952, 0.999, 0.6652], ["Er", 0.4635, 0.6614, 0.6918], ["Er", 0.5436, 0.2749, 0.8707], ["O", 0.9078, 0.3218, 0.9098], ["Zr", 0.1533, 0.3566, 0.7404], ["O", 0.1211, 0.195, 0.8333], ["Er", 0.1434, 0.0028, 0.7474], ["Er", 0.3728, 0.9487, 0.6864], ["O", 0.6862, 0.3381, 0.9559], ["Zr", 0.8087, 0.8696, 0.9324], ["Zr", 0.723, 0.1688, 0.9328], ["O", 0.967, 0.3326, 0.7307], ["O", 0.4677, 0.776, 0.7788], ["O", 0.7562, 0.3434, 0.7828], ["O", 0.7612, 0.0153, 0.7894], ["O", 0.6579, 0.6607, 0.7146], ["O", 0.9281, 0.831, 0.9014], ["O", 0.2043, 0.344, 0.6672], ["O", 0.1118, 0.5384, 0.8439], ["O", 0.9847, 0.5104, 0.6666], ["Zr", 0.3043, 0.3072, 0.932], ["O", 0.368, 0.1235, 0.6605], ["O", 0.7819, 0.9311, 0.7275], ["Zr", 0.5239, 0.7055, 0.8148], ["O", 0.7735, 0.0749, 0.8459], ["O", 0.19, 0.8614, 0.9602], ["O", 0.3675, 0.7449, 0.6629], ["O", 0.0928, 0.5951, 0.9025], ["Zr", 0.6127, 0.9509, 0.8737], ["Zr", 0.4585, 0.6624, 0.9301], ["O", 0.6437, 0.6655, 0.912], ["O", 0.4853, 0.4913, 0.9574], ["O", 0.4907, 0.3435, 0.9114], ["O", 0.825, 0.502, 0.715], ["O", 0.309, 0.1081, 0.7834], ["O", 0.203, 0.3226, 0.7805], ["O", 0.8415, 0.1669, 0.9629], ["O", 0.8698, 0.6062, 0.8395], ["O", 0.8348, 0.6791, 0.667], ["O", 0.7758, 0.5105, 0.8973], ["Er", 0.129, 0.993, 0.8715], ["O", 0.8238, 0.6663, 0.9572], ["Zr", 0.931, 0.0515, 0.8171], ["Zr", 0.8348, 0.8689, 0.6894], ["Zr", 0.0041, 0.6741, 0.6914], ["O", 0.4942, 0.3485, 0.7162], ["O", 0.9748, 0.9368, 0.7834], ["O", 0.5715, 0.4519, 0.8426], ["O", 0.9451, 0.2666, 0.8076], ["Er", 0.0075, 0.7802, 0.8101], ["Er", 0.0291, 0.7234, 0.9302], ["O", 0.1589, 0.1882, 0.726], ["O", 0.2899, 0.4775, 0.9127], ["O", 0.531, 0.3793, 0.7829]]}, "structure_after_r2scan": {"lattice_angstrom": [[9.567, 5.524, 0.0], [-9.567, 5.524, 0.0], [0.0, 0.0, 44.98]], "sites_fractional": [["Ga", 0.9969, 0.4966, 0.6259], ["Ga", 0.1602, 0.8269, 0.6238], ["Ga", 0.0024, 0.0022, 0.6256], ["Ga", 0.1716, 0.3339, 0.6276], ["Ga", 0.3335, 0.6745, 0.6248], ["Ga", 0.3377, 0.1582, 0.6229], ["Ga", 0.4966, 0.5005, 0.624], ["Ga", 0.6674, 0.8327, 0.6243], ["Ga", 0.503, 0.0003, 0.6146], ["Ga", 0.6655, 0.3356, 0.6246], ["Ga", 0.8304, 0.6666, 0.6246], ["Ga", 0.8331, 0.1629, 0.6256], ["N", 0.1626, 0.6627, 0.6101], ["N", 0.3293, 0.9888, 0.6077], ["N", 0.1709, 0.1654, 0.6107], ["N", 0.3324, 0.5053, 0.6107], ["N", 0.5044, 0.8338, 0.6082], ["N", 0.4982, 0.3329, 0.6099], ["N", 0.6656, 0.6656, 0.6096], ["N", 0.8346, 0.9985, 0.61], ["N", 0.6683, 0.1707, 0.6092], ["N", 0.8331, 0.5012, 0.6101], ["N", 0.998, 0.8332, 0.6102], ["N", 0.002, 0.3319, 0.6117], ["Ga", 0.1657, 0.6655, 0.5667], ["Ga", 0.3307, 0.9984, 0.5645], ["Ga", 0.1665, 0.1668, 0.5671], ["Ga", 0.3325, 0.5001, 0.5671], ["Ga", 0.5006, 0.8309, 0.5649], ["Ga", 0.5001, 0.3339, 0.5664], ["Ga", 0.6669, 0.6664, 0.5664], ["Ga", 0.8338, 0.9999, 0.5668], ["Ga", 0.6697, 0.17, 0.5654], ["Ga", 0.8341, 0.5009, 0.5667], ["Ga", 0.9992, 0.8336, 0.5666], ["Ga", 0.0013, 0.3337, 0.5676], ["N", 0.0, 0.5, 0.5518], ["N", 0.1667, 0.8333, 0.5518], ["N", 0.0, 0.0, 0.5518], ["N", 0.1667, 0.3333, 0.5518], ["N", 0.3333, 0.6667, 0.5518], ["N", 0.3333, 0.1667, 0.5518], ["N", 0.5, 0.5, 0.5518], ["N", 0.6667, 0.8333, 0.5518], ["N", 0.5, 0.0, 0.5518], ["N", 0.6667, 0.3333, 0.5518], ["N", 0.8333, 0.6667, 0.5518], ["N", 0.8333, 0.1667, 0.5518], ["Ga", 0.0, 0.5, 0.5083], ["Ga", 0.1667, 0.8333, 0.5083], ["Ga", 0.0, 0.0, 0.5083], ["Ga", 0.1667, 0.3333, 0.5083], ["Ga", 0.3333, 0.6667, 0.5083], ["Ga", 0.3333, 0.1667, 0.5083], ["Ga", 0.5, 0.5, 0.5083], ["Ga", 0.6667, 0.8333, 0.5083], ["Ga", 0.5, 0.0, 0.5083], ["Ga", 0.6667, 0.3333, 0.5083], ["Ga", 0.8333, 0.6667, 0.5083], ["Ga", 0.8333, 0.1667, 0.5083], ["N", 0.1667, 0.6667, 0.4941], ["N", 0.3333, 1.0, 0.4941], ["N", 0.1667, 0.1667, 0.4941], ["N", 0.3333, 0.5, 0.4941], ["N", 0.5, 0.8333, 0.4941], ["N", 0.5, 0.3333, 0.4941], ["N", 0.6667, 0.6667, 0.4941], ["N", 0.8333, 1.0, 0.4941], ["N", 0.6667, 0.1667, 0.4941], ["N", 0.8333, 0.5, 0.4941], ["N", 0.0, 0.8333, 0.4941], ["N", 1.0, 0.3333, 0.4941], ["Ga", 0.1667, 0.6667, 0.4506], ["Ga", 0.3333, 1.0, 0.4506], ["Ga", 0.1667, 0.1667, 0.4506], ["Ga", 0.3333, 0.5, 0.4506], ["Ga", 0.5, 0.8333, 0.4506], ["Ga", 0.5, 0.3333, 0.4506], ["Ga", 0.6667, 0.6667, 0.4506], ["Ga", 0.8333, 1.0, 0.4506], ["Ga", 0.6667, 0.1667, 0.4506], ["Ga", 0.8333, 0.5, 0.4506], ["Ga", 0.0, 0.8333, 0.4506], ["Ga", 1.0, 0.3333, 0.4506], ["N", 0.0, 0.5, 0.4363], ["N", 0.1667, 0.8333, 0.4363], ["N", 0.0, 0.0, 0.4363], ["N", 0.1667, 0.3333, 0.4363], ["N", 0.3333, 0.6667, 0.4363], ["N", 0.3333, 0.1667, 0.4363], ["N", 0.5, 0.5, 0.4363], ["N", 0.6667, 0.8333, 0.4363], ["N", 0.5, 0.0, 0.4363], ["N", 0.6667, 0.3333, 0.4363], ["N", 0.8333, 0.6667, 0.4363], ["N", 0.8333, 0.1667, 0.4363], ["Ga", 0.0, 0.5, 0.3928], ["Ga", 0.1667, 0.8333, 0.3928], ["Ga", 0.0, 0.0, 0.3928], ["Ga", 0.1667, 0.3333, 0.3928], ["Ga", 0.3333, 0.6667, 0.3928], ["Ga", 0.3333, 0.1667, 0.3928], ["Ga", 0.5, 0.5, 0.3928], ["Ga", 0.6667, 0.8333, 0.3928], ["Ga", 0.5, 0.0, 0.3928], ["Ga", 0.6667, 0.3333, 0.3928], ["Ga", 0.8333, 0.6667, 0.3928], ["Ga", 0.8333, 0.1667, 0.3928], ["N", 0.1667, 0.6667, 0.3786], ["N", 0.3333, 1.0, 0.3786], ["N", 0.1667, 0.1667, 0.3786], ["N", 0.3333, 0.5, 0.3786], ["N", 0.5, 0.8333, 0.3786], ["N", 0.5, 0.3333, 0.3786], ["N", 0.6667, 0.6667, 0.3786], ["N", 0.8333, 1.0, 0.3786], ["N", 0.6667, 0.1667, 0.3786], ["N", 0.8333, 0.5, 0.3786], ["N", 0.0, 0.8333, 0.3786], ["N", 1.0, 0.3333, 0.3786], ["H", 0.3333, 1.0, 0.3559], ["H", 0.1667, 0.1667, 0.3559], ["H", 0.3333, 0.5, 0.3559], ["H", 0.5, 0.8333, 0.3559], ["H", 0.6667, 0.6667, 0.3559], ["H", 0.6667, 0.1667, 0.3559], ["H", 0.8333, 0.5, 0.3559], ["H", 0.0, 0.8333, 0.3559], ["H", 1.0, 0.3333, 0.3559], ["Ga", 0.0012, 0.5039, 0.0002], ["Ga", 0.1698, 0.8369, 0.9998], ["Ga", 0.9969, 0.9987, 0.9999], ["Ga", 0.1645, 0.3306, 0.9989], ["Ga", 0.3296, 0.6652, 0.9996], ["Ga", 0.3336, 0.1676, 0.0005], ["Ga", 0.4973, 0.4988, 0.9996], ["Ga", 0.6605, 0.8307, 0.0002], ["Ga", 0.5047, 0.0046, 0.9987], ["Ga", 0.6694, 0.3326, 0.9981], ["Ga", 0.8347, 0.6704, 0.9996], ["Ga", 0.8357, 0.1668, 0.0022], ["N", 0.167, 0.6693, 0.0145], ["N", 0.3373, 0.003, 0.0139], ["N", 0.1647, 0.1654, 0.0139], ["N", 0.3316, 0.498, 0.0138], ["N", 0.4961, 0.8342, 0.0137], ["N", 0.5033, 0.3348, 0.0133], ["N", 0.665, 0.665, 0.0138], ["N", 0.8291, 0.9964, 0.0148], ["N", 0.6686, 0.1696, 0.0145], ["N", 0.8327, 0.5015, 0.0133], ["N", 0.0012, 0.834, 0.0141], ["N", 0.0029, 0.3372, 0.0142], ["Ga", 0.167, 0.6673, 0.0576], ["Ga", 0.3342, 0.0003, 0.0573], ["Ga", 0.1662, 0.1666, 0.0574], ["Ga", 0.333, 0.4996, 0.0573], ["Ga", 0.4993, 0.8338, 0.0573], ["Ga", 0.5011, 0.3338, 0.0571], ["Ga", 0.6665, 0.6663, 0.0574], ["Ga", 0.8327, 0.9991, 0.0579], ["Ga", 0.6663, 0.1672, 0.0576], ["Ga", 0.8329, 0.5, 0.0571], ["Ga", 0.0003, 0.8334, 0.0575], ["Ga", 0.0012, 0.3344, 0.0576], ["N", 0.0, 0.5, 0.072], ["N", 0.1667, 0.8333, 0.072], ["N", 0.0, 0.0, 0.072], ["N", 0.1667, 0.3333, 0.072], ["N", 0.3333, 0.6667, 0.072], ["N", 0.3333, 0.1667, 0.072], ["N", 0.5, 0.5, 0.072], ["N", 0.6667, 0.8333, 0.072], ["N", 0.5, 0.0, 0.072], ["N", 0.6667, 0.3333, 0.072], ["N", 0.8333, 0.6667, 0.072], ["N", 0.8333, 0.1667, 0.072], ["Ga", 0.0, 0.5, 0.1155], ["Ga", 0.1667, 0.8333, 0.1155], ["Ga", 0.0, 0.0, 0.1155], ["Ga", 0.1667, 0.3333, 0.1155], ["Ga", 0.3333, 0.6667, 0.1155], ["Ga", 0.3333, 0.1667, 0.1155], ["Ga", 0.5, 0.5, 0.1155], ["Ga", 0.6667, 0.8333, 0.1155], ["Ga", 0.5, 0.0, 0.1155], ["Ga", 0.6667, 0.3333, 0.1155], ["Ga", 0.8333, 0.6667, 0.1155], ["Ga", 0.8333, 0.1667, 0.1155], ["N", 0.1667, 0.6667, 0.1297], ["N", 0.3333, 1.0, 0.1297], ["N", 0.1667, 0.1667, 0.1297], ["N", 0.3333, 0.5, 0.1297], ["N", 0.5, 0.8333, 0.1297], ["N", 0.5, 0.3333, 0.1297], ["N", 0.6667, 0.6667, 0.1297], ["N", 0.8333, 1.0, 0.1297], ["N", 0.6667, 0.1667, 0.1297], ["N", 0.8333, 0.5, 0.1297], ["N", 0.0, 0.8333, 0.1297], ["N", 1.0, 0.3333, 0.1297], ["Ga", 0.1667, 0.6667, 0.1732], ["Ga", 0.3333, 1.0, 0.1732], ["Ga", 0.1667, 0.1667, 0.1732], ["Ga", 0.3333, 0.5, 0.1732], ["Ga", 0.5, 0.8333, 0.1732], ["Ga", 0.5, 0.3333, 0.1732], ["Ga", 0.6667, 0.6667, 0.1732], ["Ga", 0.8333, 1.0, 0.1732], ["Ga", 0.6667, 0.1667, 0.1732], ["Ga", 0.8333, 0.5, 0.1732], ["Ga", 0.0, 0.8333, 0.1732], ["Ga", 1.0, 0.3333, 0.1732], ["N", 0.0, 0.5, 0.1875], ["N", 0.1667, 0.8333, 0.1875], ["N", 0.0, 0.0, 0.1875], ["N", 0.1667, 0.3333, 0.1875], ["N", 0.3333, 0.6667, 0.1875], ["N", 0.3333, 0.1667, 0.1875], ["N", 0.5, 0.5, 0.1875], ["N", 0.6667, 0.8333, 0.1875], ["N", 0.5, 0.0, 0.1875], ["N", 0.6667, 0.3333, 0.1875], ["N", 0.8333, 0.6667, 0.1875], ["N", 0.8333, 0.1667, 0.1875], ["Ga", 0.0, 0.5, 0.231], ["Ga", 0.1667, 0.8333, 0.231], ["Ga", 0.0, 0.0, 0.231], ["Ga", 0.1667, 0.3333, 0.231], ["Ga", 0.3333, 0.6667, 0.231], ["Ga", 0.3333, 0.1667, 0.231], ["Ga", 0.5, 0.5, 0.231], ["Ga", 0.6667, 0.8333, 0.231], ["Ga", 0.5, 0.0, 0.231], ["Ga", 0.6667, 0.3333, 0.231], ["Ga", 0.8333, 0.6667, 0.231], ["Ga", 0.8333, 0.1667, 0.231], ["N", 0.1667, 0.6667, 0.2452], ["N", 0.3333, 1.0, 0.2452], ["N", 0.1667, 0.1667, 0.2452], ["N", 0.3333, 0.5, 0.2452], ["N", 0.5, 0.8333, 0.2452], ["N", 0.5, 0.3333, 0.2452], ["N", 0.6667, 0.6667, 0.2452], ["N", 0.8333, 1.0, 0.2452], ["N", 0.6667, 0.1667, 0.2452], ["N", 0.8333, 0.5, 0.2452], ["N", 0.0, 0.8333, 0.2452], ["N", 1.0, 0.3333, 0.2452], ["H", 0.3333, 1.0, 0.2679], ["H", 0.1667, 0.1667, 0.2679], ["H", 0.3333, 0.5, 0.2679], ["H", 0.5, 0.8333, 0.2679], ["H", 0.6667, 0.6667, 0.2679], ["H", 0.6667, 0.1667, 0.2679], ["H", 0.8333, 0.5, 0.2679], ["H", 0.0, 0.8333, 0.2679], ["H", 1.0, 0.3333, 0.2679], ["O", 0.4305, 0.8349, 0.7214], ["Er", 0.768, 0.7007, 0.8702], ["Er", 0.3327, 0.2731, 0.8108], ["O", 0.5492, 0.0877, 0.8966], ["O", 0.3416, 0.5235, 0.8245], ["O", 0.6595, 0.8181, 0.6654], ["O", 0.2055, 0.8206, 0.7796], ["O", 0.9221, 0.8797, 0.8423], ["Zr", 0.2805, 0.7072, 0.7516], ["Zr", 0.0842, 0.4342, 0.9313], ["O", 0.1725, 0.8489, 0.8392], ["O", 0.0141, 0.5238, 0.959], ["O", 0.5059, 0.5162, 0.665], ["O", 0.1076, 0.6715, 0.7264], ["Zr", 0.7378, 0.1825, 0.8122], ["Zr", 0.6726, 0.5006, 0.9339], ["O", 0.8526, 0.6245, 0.7764], ["Er", 0.6267, 0.9818, 0.7499], ["O", 0.5426, 0.0771, 0.7883], ["O", 0.1475, 0.8139, 0.6657], ["O", 0.4381, 0.8668, 0.8393], ["Er", 0.7724, 0.7537, 0.756], ["O", 0.2978, 0.544, 0.7291], ["O", 0.2996, 0.0295, 0.7206], ["Er", 0.4797, 0.1947, 0.7484], ["O", 0.2745, 0.1474, 0.9012], ["O", 0.6329, 0.8013, 0.9595], ["O", 0.1242, 0.5233, 0.7751], ["O", 0.6308, 0.1524, 0.7253], ["O", 0.9625, 0.9798, 0.9601], ["Er", 0.924, 0.4913, 0.7549], ["O", 0.4336, 0.7766, 0.8986], ["Zr", 0.6293, 0.4779, 0.6928], ["O", 0.335, 0.1751, 0.9594], ["O", 0.3577, 0.1123, 0.8399], ["O", 0.5275, 0.036, 0.9576], ["O", 0.7349, 0.9924, 0.9108], ["Er", 0.9011, 0.4522, 0.8699], ["O", 0.8019, 0.1465, 0.6647], ["O", 0.6144, 0.7656, 0.8559], ["O", 0.1605, 0.3224, 0.9572], ["O", 0.2004, 0.8659, 0.8984], ["Er", 0.2599, 0.1958, 0.6891], ["Er", 0.3446, 0.0131, 0.9317], ["O", 0.3193, 0.6433, 0.959], ["Er", 0.803, 0.29, 0.6937], ["O", 0.6691, 0.3501, 0.6653], ["Er", 0.2462, 0.7358, 0.8701], ["Zr", 0.347, 0.9648, 0.8097], ["O", 0.9485, 0.8153, 0.7206], ["O", 0.6451, 0.6607, 0.798], ["O", 0.7079, 0.2799, 0.8488], ["Zr", 0.1351, 0.4369, 0.8135], ["Zr", 0.6789, 0.4758, 0.8054], ["O", 0.0006, 0.0005, 0.667], ["Er", 0.4644, 0.6648, 0.693], ["Er", 0.5144, 0.248, 0.8704], ["O", 0.896, 0.3154, 0.9085], ["Zr", 0.1419, 0.3503, 0.7417], ["O", 0.1215, 0.1482, 0.8353], ["Er", 0.1259, 0.9827, 0.7493], ["Er", 0.3517, 0.9294, 0.6863], ["O", 0.6838, 0.3398, 0.9555], ["Zr", 0.8117, 0.8746, 0.9331], ["Zr", 0.7134, 0.1614, 0.9321], ["O", 0.9597, 0.3342, 0.7309], ["O", 0.4581, 0.7814, 0.7794], ["O", 0.7748, 0.3596, 0.7892], ["O", 0.782, 0.049, 0.7864], ["O", 0.647, 0.6508, 0.7156], ["O", 0.9348, 0.8457, 0.9016], ["O", 0.2061, 0.3287, 0.6667], ["O", 0.0942, 0.5511, 0.8425], ["O", 0.9758, 0.5029, 0.6669], ["Zr", 0.3208, 0.3081, 0.9299], ["O", 0.358, 0.1092, 0.6612], ["O", 0.7629, 0.9201, 0.7279], ["Zr", 0.508, 0.7067, 0.8171], ["O", 0.7545, 0.0399, 0.8439], ["O", 0.182, 0.8519, 0.9591], ["O", 0.3642, 0.7417, 0.6633], ["O", 0.094, 0.583, 0.902], ["Zr", 0.6005, 0.9379, 0.8743], ["Zr", 0.4574, 0.6568, 0.9296], ["O", 0.651, 0.6723, 0.9129], ["O", 0.4885, 0.4868, 0.957], ["O", 0.512, 0.3719, 0.9078], ["O", 0.8122, 0.4951, 0.715], ["O", 0.2976, 0.0948, 0.7821], ["O", 0.1834, 0.3161, 0.7833], ["O", 0.8416, 0.1746, 0.9619], ["O", 0.8404, 0.5919, 0.8391], ["O", 0.8278, 0.6783, 0.667], ["O", 0.8148, 0.5474, 0.9005], ["Er", 0.1342, 0.9909, 0.8688], ["O", 0.8317, 0.675, 0.9575], ["Zr", 0.9267, 0.0443, 0.8182], ["Zr", 0.8305, 0.8677, 0.6904], ["Zr", 0.9889, 0.6643, 0.6912], ["O", 0.4647, 0.3259, 0.7132], ["O", 0.9588, 0.9214, 0.7841], ["O", 0.5327, 0.4057, 0.8382], ["O", 0.9519, 0.2646, 0.8202], ["Er", 0.991, 0.7659, 0.8112], ["Er", 0.0252, 0.7134, 0.928], ["O", 0.1413, 0.1732, 0.7296], ["O", 0.2922, 0.4698, 0.9121], ["O", 0.5171, 0.363, 0.779]]}, "definitions": "The barrier for holes is the channel's valence edge less the insulator's, and that for electrons is the insulator's conduction edge less the channel's. By our own rule, the glass's valence edge passes over one filled level for every 20 anions, which in oxides usually puts it 0.2 to 0.7 eV under the highest, and with nitrogen can put it further. Its conduction edge passes over up to as many empty levels that are spread over fewer than ten atoms.", "notes_on_the_results": {"caveats": ["Half or more of this design's stacks partly crystallised, so its mean barriers aren't those of a wholly amorphous insulator."]}, "run_times": ["r²SCAN and HSE06 on the channel's crystal in our DFT code (4 atoms): 11 s on 16 vCPUs (Intel Xeon).", "melt, quench and vibrations of the glass with PET-MAD, 6 runs (99 atoms): 2,040 to 2,109 s each on 4 vCPUs (AMD EPYC).", "r²SCAN relaxation of the glass in our DFT code, 6 runs (99 atoms): 225 to 814 s each on 16 vCPUs (AMD EPYC, Intel Xeon).", "levels of the glass in our DFT code, once with HSE06 and twice with dielectric-dependent PBE0, 6 runs (99 atoms): 215 to 430 s each on 16 vCPUs (AMD EPYC, Intel Xeon).", "melt and quench of the insulator on the channel with PET-MAD, 10 runs (276 atoms): 1,455 to 6,956 s each on 16 vCPUs (AMD EPYC).", "r²SCAN relaxation of the stack in our DFT code, 10 runs (366 atoms): 337 to 1,085 s each on 16 vCPUs (AMD EPYC, Intel Xeon)."]}